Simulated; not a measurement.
{"formula": "Nb2WFe5B2", "space_group": "P4/mbm", "property": "relaxed structure and formation energy", "method": {"name": "r²SCAN", "program": "dft", "known_error": "On magnetic metals in our tests, it missed measured formation enthalpies by 0.08 eV per atom and volumes by 2% on average. Its competing phases and elements may have used any of our builds. Put on one zero, their energies agreed within 0.13 meV per atom in nine of ten, but about one magnetic run in fifty ended in another state."}, "notes": ["A learned potential took the relaxation's first steps, and DFT finished it. No distortion of lower symmetry was looked for, except any that an order of spins or orbitals brings, so the crystal may be unstable against one.", "The values with spin–orbit coupling rest on a further run, with no atom moved and the spins started along c. All the others leave it out.", "The hull is built from a list of measured and predicted phases of these elements, in the same method. Most of those were relaxed by a learned potential and then loosely by DFT, which in a few left the potential's cell as it was.", "In our tests the cohesive energies of 22 transition metals missed by 0.4 eV per atom on average, and a compound carries its elements' errors in proportion.", "The states at the Fermi level are averaged over about 0.1 eV.", "A label such as Fe1 counts that element's sites, in the structure's order.", "Our list of phases has no other structure of this formula, so none was compared.", "r²SCAN puts the magnetic metals Cr, Fe and Co too low in energy beside many of their compounds, so one that has been made can seem unstable, most of all where that element is among its competing phases. In our tests, the formation energies of CoSb, Co₂P, Zr₂Co, HfCo₂, FeGe, FeSi and Cr₃Si lay about 0.1 to 0.2 eV per atom above measured ones, but those of Pt's alloys with Cr or Fe (CrPt₃, FePt, FePt₃ and Fe₃Pt) lay about as far below.", "r²SCAN can give a metal moments that are too large, or that the real one lacks, and can choose the wrong order."], "caution": "Some of these results are doubtful; see the notes after them.", "structure": {"cell": {"a": 8.677, "c": 3.019}, "sites": [["Nb", "4g", 0.1755, 0.6755, 0], ["W", "2a", 0, 0, 0], ["Fe", "2c", 0, 0.5, 0.5], ["Fe", "8j", 0.0683, 0.2197, 0.5], ["B", "4g", 0.3816, 0.8816, 0]], "relaxed_in": "r²SCAN", "before_relaxation": {"source": "a calculated one from the Alexandria database", "space_group": "P4/mbm", "cell": {"a": 8.73, "c": 2.985}, "sites": [["Nb", "4g", 0.1754, 0.6754, 0], ["W", "2a", 0, 0, 0], ["Fe", "2c", 0, 0.5, 0.5], ["Fe", "8j", 0.0702, 0.2198, 0.5], ["B", "4g", 0.3817, 0.8817, 0]]}}, "values": {"formation_energy_eV_per_atom": -0.157, "energy_above_hull_meV_per_atom": 186, "cohesive_energy_eV_per_atom": 5.81, "band_gap_eV": 0.0, "states_at_fermi_level_per_eV_per_atom": 0.49, "unenhanced_sommerfeld_coefficient_mJ_per_K2_per_mol_of_atoms": 1.16, "density_g_per_cm3": 9.8, "volume_Å3_per_atom": 11.37, "magnetic_order": "antiferromagnetic", "kind_of_order_is_decided_in_this_method": false, "net_moment_μB_per_formula_unit": 0.0, "formation_energy_with_spin_orbit_eV_per_atom": -0.156, "band_gap_with_spin_orbit_eV": 0.0, "states_at_fermi_level_with_spin_orbit_per_eV_per_atom": 0.5, "dimensions_of_bonding": 3, "is_polar": false, "nearest_neighbours_Å": {"Fe–B": 2.1, "W–Fe": 2.5, "Nb–B": 2.53}, "neighbours": {"Nb": "3 B (1 at 2.53 and 2 at 2.60 Å), 10 Fe (2 at 2.63, 4 at 2.71 and 4 at 2.75 Å), 2 Nb at 3.02 Å and 2 W at 3.20 Å", "W": "8 Fe at 2.50 Å, 2 W at 3.02 Å and 4 Nb at 3.20 Å", "Fe1": "4 B at 2.10 Å, 4 Fe at 2.50 Å and 4 Nb at 2.63 Å", "Fe2": "2 B at 2.11 Å (92° apart), 2 W at 2.50 Å, 4 Fe (1 at 2.50, 1 at 2.60 and 2 at 2.82 Å) and 4 Nb (2 at 2.71 and 2 at 2.75 Å)", "B": "6 Fe (2 at 2.10 and 4 at 2.11 Å) and 3 Nb (1 at 2.53 and 2 at 2.60 Å)"}, "lowest_mixture_of_other_formulas": [{"formula": "Nb2WB2", "space_group": "P4/mbm", "share_of_atoms": 0.5, "formation_energy_eV_per_atom": -0.686, "structure_is_by_analogy": true}, {"formula": "Fe", "share_of_atoms": 0.5}], "energy_above_that_mixture_meV_per_atom": 186}, "notes_on_the_results": {"notes": ["The formation energy is relative to bcc Nb, bcc W, ferromagnetic bcc Fe and α-rhombohedral B.", "The magnetic order is undecided, since the lowest states are too close to rank with confidence.", "In its magnetic order, a distortion strains the crystal by up to 0.3% and shifts atoms by up to 0.01 Å, which is averaged out in the structure that is given."]}, "run_times": {"relaxation_and_ground_state": ["The learned potential PET-OMat, first guess at the structure, which DFT may not use (20 atoms): 9 s on 4 vCPUs (AMD EPYC).", "r²SCAN single point, 3 runs (20 atoms): from 18 s (224 k-points, light settings) to 50 s (40 k-points, spin-polarised) on 4 vCPUs (Intel Xeon), summing to 90 s.", "r²SCAN single point, 99 runs (spin-polarised): from 7 s to 5.7 min (both of those: 20 atoms, 224 k-points, light settings) on 16 vCPUs, summing to 75 min.", "r²SCAN relaxation, 9 runs (spin-polarised): from 14 s (20 atoms, 162 k-points, 6 steps) to 3.3 min (40 atoms, 72 k-points, 10 steps) on 16 vCPUs, summing to 11 min.", "r²SCAN single point, 4 runs (spin-polarised, light settings): from 46 s (20 atoms, 162 k-points) to 14 min (40 atoms, 128 k-points) on 16 vCPUs, summing to 16 min.", "r²SCAN single point (20 atoms, 224 k-points, spin-polarised, light settings): 9.6 min on 32 vCPUs (Intel Xeon).", "r²SCAN relaxation (20 atoms, 144 k-points, spin-polarised, 10 steps): 8.4 min on 16 vCPUs (Intel Xeon).", "r²SCAN single point with band energies (40 atoms, 192 k-points, bands at 136 k-points, spin-polarised): 3.8 min on 16 vCPUs (Intel Xeon).", "r²SCAN single point with density of states (40 atoms, 48 k-points, 384-point k-mesh for the density of states, spin-polarised): 2.6 min on 16 vCPUs (Intel Xeon).", "r²SCAN+SOC single point with density of states (40 atoms, 48 k-points, 384-point k-mesh for the density of states): 12 min on 16 vCPUs (Intel Xeon).", "Together these used 40 vCPU-hours."]}}